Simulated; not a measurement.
{"formula": "MgV2Co3Sb3", "space_group": "Cc", "property": "band gap", "method": {"name": "HSE06, without phonons or spin–orbit coupling, but for the values that name the coupling", "program": "dft", "known_error": "In our tests on eight compounds of Cr, Fe, Co or Ni without moments, HSE06's gap was always wider than the measured one, by 0.5 to 2.3 eV, about as much as it lay above plain r²SCAN's."}, "notes": ["The change that spin–orbit coupling makes to the gap is from HSE06 made self-consistent with it.", "Coordinates of k are in the reciprocal axes of the conventional cell."], "values": {"band_gap_eV": 1.34, "gap_type": "direct", "valence_top_at": "zone-boundary point k = (0, 1, 0)", "conduction_bottom_at": "zone-boundary point k = (0, 1, 0)", "least_direct_gap_eV": 1.34, "band_gap_with_spin_orbit_eV": 1.33, "gap_type_with_spin_orbit": "indirect, but nearly direct", "least_direct_gap_with_spin_orbit_eV": 1.34}, "structure": {"cell": {"a": 7.123, "b": 12.322, "c": 7.137, "beta": 109.56}, "sites": [["Mg", "4a", 0, 0.0841, 0], ["V", "4a", 0.0009, 0.2497, 0.4914], ["V", "4a", 0.4909, 0.0842, 0.4917], ["Co", "4a", 0.1033, 0.416, 0.3605], ["Co", "4a", 0.1278, 0.2599, 0.8604], ["Co", "4a", 0.1396, 0.0962, 0.3879], ["Sb", "4a", 0.2414, 0.0825, 0.7526], ["Sb", "4a", 0.2505, 0.2542, 0.2382], ["Sb", "4a", 0.2506, 0.4207, 0.7409]], "relaxed_in": "r²SCAN", "starting_structure": "a calculated one from the Open Quantum Materials Database"}, "ground_state": {"method": "r²SCAN", "program": "dft", "energy_above_hull_meV_per_atom": 0, "band_gap_eV": 0.82, "band_gap_with_spin_orbit_eV": 0.81, "magnetic_order": "none"}, "notes_on_the_results": {"notes": ["The valence bands are as high at a point near k = (0.59, 0, −0.06), to within 0.01 eV."]}, "run_times": {"this_property": ["HSE06 single point with band energies, 2 runs (18 atoms): 40 s (18 k-points, bands at 3 k-points) and 88 s (63 k-points, bands at 8 k-points) on 16 vCPUs (AMD EPYC).", "HSE06+SOC single point with band energies (18 atoms, 18 k-points, bands at 3 k-points): 2.8 min on 32 vCPUs (AMD EPYC).", "Together these used 2.1 vCPU-hours."]}}